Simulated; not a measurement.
{"formula": "YbS2", "space_group": "P-1", "property": "a calculation that gave no result", "of": {"calculation": "the phonons' Boltzmann equation", "settings": {"functional": "r2SCAN", "temperature": 300, "grain": 100}}, "method": {"name": "the phonons' Boltzmann equation, for the crystal as relaxed in r²SCAN", "program": "dft"}, "notes": ["The remaining notes are on the crystal's structure and ground state.", "r²SCAN binds trivalent Yb too weakly, by about 0.6 eV for each Yb atom beyond its usual error, and divalent YbCl₂ by 0.4, in our tests against measurement. It also puts Yb's filled 4f levels too high, which narrows the gap of a compound of divalent Yb or closes it.", "r²SCAN can give a metal moments that are too large, or that the real one lacks, and can choose the wrong order."], "caution": "Some of these results are doubtful; see the notes after them.", "structure": {"cell": {"a": 7.78, "b": 8.106, "c": 9.097, "alpha": 70.22, "beta": 85.54, "gamma": 70.67}, "sites": [["Yb", "2i", 0.0579, 0.4777, 0.2841], ["Yb", "2i", 0.0689, 0.9612, 0.7816], ["Yb", "2i", 0.4367, 0.777, 0.4744], ["Yb", "2i", 0.4408, 0.2869, 0.9663], ["S", "2i", 0.1081, 0.5633, 0.9551], ["S", "2i", 0.1247, 0.0893, 0.4384], ["S", "2i", 0.2439, 0.0136, 0.0098], ["S", "2i", 0.2451, 0.5133, 0.5105], ["S", "2i", 0.2511, 0.7404, 0.2432], ["S", "2i", 0.2608, 0.2302, 0.7431], ["S", "2i", 0.3627, 0.1684, 0.3161], ["S", "2i", 0.3885, 0.6735, 0.7995]], "relaxed_in": "r²SCAN", "starting_structure": "a calculated one from the Materials Project"}, "ground_state": {"method": "r²SCAN", "program": "dft", "energy_above_hull_meV_per_atom": 92, "magnetic_order": "ferromagnetic"}, "notes_on_the_results": {"notes": ["The conductivity isn't settled, since the fitted force constants miss the harmonic forces by 5.6%, where the limit is 5%. That is a failure of the fit, which in a magnet or a metal can come of the electrons changing their state as the atoms move.", "The remaining notes are on the crystal's structure and ground state.", "The crystal's relaxation began in space group C2/c with 6 atoms in the primitive cell, and didn't keep that symmetry.", "Another structure of this formula, one built by analogy with a form of LaS₂, in space group Pnma, lies 39 meV per atom below the crystal.", "With an open 4f shell on Yb, the crystal may really have a gap: in our tests r²SCAN left none in NaYbS₂, to which HSE06 gave 2.2 eV."]}, "run_times": {"this_calculation": ["Drawing of randomly displaced supercells: 4 s on 4 vCPUs (AMD EPYC).", "r²SCAN single point, 138 runs (spin-polarised): from 78 s (72 atoms, 12 k-points) to 12 min (120 atoms, 3×3×3 k-mesh) on 16 vCPUs (AMD EPYC), summing to 14 h.", "r²SCAN single point, 8 runs (120 atoms, spin-polarised): from 4.5 min to 6.5 min (both of those: 32 k-points) on 32 vCPUs (AMD EPYC), summing to 41 min.", "phono3py, harmonic phonons, after a fit of force constants to given forces (24 atoms, 245 q-points): 17 min on 16 vCPUs (AMD EPYC).", "Together these used 253 vCPU-hours."]}}